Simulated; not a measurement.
{"formula": "Mg5TiAu6", "space_group": "Immm", "property": "Mössbauer parameters", "of": {"nucleus": "197Au"}, "method": {"name": "r²SCAN", "program": "dft", "known_error": "Those of linear gold(I) were 11 to 38% too small, and those of square-planar gold(III) up to 1.9 mm/s off, most of all where the measured one is near zero. These runs use the DFT code's usual PAW data, as the ground state did."}, "notes": ["The hyperfine field rests on the calculated magnetic order, leaves out its orbital and dipolar parts, which can be as large, and isn't given as a value. It has hardly been tested at this nucleus, and may be several times off.", "Spin–orbit coupling is left out, which can move the gradients at and beside Au. In our tests it moved some heavy elements' by next to nothing, and Bi's in Bi₂Se₃ by over half.", "The gradients are those of the magnetic state, whose order, uneven filling of the orbitals or slight distortion can give a site a gradient or an asymmetry that the structure's symmetry forbids.", "Where the asymmetry is near 1, the signs and Vzz's axis say little.", "The line was fitted to shifts from −1.47 to +2.45 mm/s, so one outside that range may be further off."], "caution": "Some of these results are doubtful; see the notes after them.", "values": {"sites": {"Au1": {"isomer_shift_mm_per_s": null, "quadrupole_splitting_mm_per_s": -0.34, "Vzz_1e21_V_per_m2": -2.83, "asymmetry": 0.89, "Vzz_axis": "along a", "contact_hyperfine_field_T": null}, "Au2": {"isomer_shift_mm_per_s": null, "quadrupole_splitting_mm_per_s": -0.55, "Vzz_1e21_V_per_m2": -5.09, "asymmetry": 0.3, "Vzz_axis": "along its bonds to Mg and Ti", "contact_hyperfine_field_T": null}}}, "structure": {"cell": {"a": 4.614, "b": 6.543, "c": 13.896}, "sites": [["Mg", "2a", 0, 0, 0], ["Mg", "4i", 0, 0, 0.3283], ["Mg", "4j", 0.5, 0, 0.1657], ["Ti", "2d", 0.5, 0, 0.5], ["Au", "4h", 0, 0.2323, 0.5], ["Au", "8l", 0, 0.2545, 0.1612]], "relaxed_in": "r²SCAN", "starting_structure": "a calculated one from the Alexandria database"}, "ground_state": {"method": "r²SCAN", "program": "dft", "energy_above_hull_meV_per_atom": 22, "magnetic_order": "ferromagnetic"}, "notes_on_the_results": {"notes": ["The parameters are for atoms at rest. Velocities are for the γ ray of 77.3 keV. The splitting has the sign of eQVzz, for the ground level's tabulated quadrupole moment Q of +547 mb (Stone, IAEA, INDC(NDS)-0833, 2021). A site's number counts its element's sites in the structure's order.", "At Au1 the isomer shift comes out as +4.47 mm/s.", "At Au1, a coarser mesh of k-points changes the quadrupole splitting by 0.02 mm/s.", "At Au1 the calculation gives a contact hyperfine field of −7.0 T, counted as positive along the crystal's net spin moment.", "At Au2 the isomer shift comes out as +4.64 mm/s.", "At Au2 the calculation gives a contact hyperfine field of −6.8 T, counted as positive along the crystal's net spin moment.", "By Löwdin's projections in the DFT code, Au1's d orbitals hold 9.74 electrons, and dxy + dx²−y² − (dxz + dyz)/2 − dz² is +0.05, with z along the axis of Vzz; Au2's d orbitals hold 9.79 electrons, and dxy + dx²−y² − (dxz + dyz)/2 − dz² is +0.04, with z along the axis of Vzz. These counts move charge from anions to cations, so they compare only between sites with like neighbours, and to about 0.03 electron. A positive imbalance makes Vzz more positive, but uneven p orbitals, which aren't counted, often outweigh it.", "The isomer shift is against a source in Pt, from the density at the nucleus by a straight line that is fitted to the measured shifts of 12 sites. It misses those by nearly a fifth of their range, so the shift isn't given as a value.", "The remaining notes are on the crystal's structure and ground state.", "DFT often gives a metal weak moments that the real one lacks, so this one's may not be real."]}, "run_times": {"this_property": ["r²SCAN single point with electric field gradients (12 atoms, 960 k-points, spin-polarised): 3.5 min on 16 vCPUs (Intel Xeon).", "r²SCAN single point with electric field gradients on a coarser k-mesh as a check (12 atoms, 432 k-points, spin-polarised): 3.9 min on 4 vCPUs (Intel Xeon).", "r²SCAN single point (12 atoms, 432 k-points, spin-polarised): 56 s on 16 vCPUs (AMD EPYC).", "Together these used 87 vCPU-minutes."]}}